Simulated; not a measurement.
{"formula": "Tl2ZnVF6", "space_group": "Fm-3m", "property": "effective masses", "method": {"name": "r²SCAN+U without spin–orbit coupling or phonons, as the bare bands' conductivity masses, averaged over each edge's carriers at 300 K", "program": "The DFT code and BoltzTraP2 26.3.1"}, "notes": ["The distance to the next band is the least at one k-point, among the states within 0.1 eV of the edge.", "A density-of-states mass is that of one band with both spins which would hold as many carriers.", "Spin–orbit coupling on its heavy atoms can change the masses markedly.", "The moments are held in their order, which a real crystal may have lost at 300 K. Another order, even of nearly the same energy, can halve or double a heavy mass.", "Values are capped at 50 mₑ. A heavier mass is only rough, and the interpolation's noise can make it far too light.", "These masses can depend strongly on the U, and with the same U two codes differed by a quarter in one of our tests. Real carriers in such a crystal may hop as small polarons, which are left out.", "The remaining notes are on the crystal's structure and ground state.", "In our tests on five chlorides and bromides, the gap in r²SCAN with a U was up to 1.5 eV too narrow. We have tested no fluoride, whose gap may be several eV too narrow.", "With spin–orbit coupling a gap in r²SCAN+U is usually too narrow, so it needn't be nearer the real one than the gap without.", "r²SCAN+U can choose the wrong magnetic order, or give one to a crystal that really has none."], "caution": "Some of these results are doubtful; see the notes after them.", "structure": {"cell": {"a": 8.312}, "sites": [["Tl", "8c", 0.25, 0.25, 0.25], ["Zn", "4a", 0, 0, 0], ["V", "4b", 0.5, 0.5, 0.5], ["F", "24e", 0.2464, 0, 0]], "relaxed_in": "r²SCAN+U (U = 1 eV on V)", "starting_structure": "a calculated one from the Alexandria database"}, "values": {"electron_mass_mₑ": 0.46, "electron_density_of_states_mass_mₑ": 0.66, "effective_density_of_conduction_states_at_300_K_per_cm3": 1.3e+19, "conduction_bottom_at": "X", "distance_to_the_next_conduction_band_of_its_spin_eV": 1.45, "distance_to_the_conduction_bottom_of_the_other_spin_eV": 0.15, "hole_mass_mₑ": "over 50", "hole_density_of_states_mass_mₑ": 35, "effective_density_of_valence_states_at_300_K_per_cm3": 5.1e+21, "valence_top_at": "X", "distance_to_the_next_valence_band_of_its_spin_eV": 0.0, "distance_to_the_valence_top_of_the_other_spin_eV": 2.8}, "ground_state": {"method": "r²SCAN+U", "program": "dft", "energy_above_hull_meV_per_atom": 2, "magnetic_order": "ferromagnetic", "kind_of_order_is_decided_in_this_method": false}, "notes_on_the_results": {"notes": ["Holes, whose edge lies at X: 52 mₑ in all directions. Their density-of-states mass, that of one band with both spins which would hold as many carriers as all their valleys do, is 34.7 mₑ. Two bands of one spin meet at the edge, to within 5 meV. The other spin's edge lies about 2.80 eV lower.", "The remaining notes are on the crystal's structure and ground state.", "The magnetic order is undecided, since the lowest states are too close to rank with confidence.", "The gap depends on the order: in r²SCAN+U and on the same k-points, another state, with opposed spins and no net moment, has a gap that is 0.09 eV wider."], "on_the_method": {"known_error": "We have no test on magnets or on bands as narrow as its holes', whose masses depend strongly on the functional and the U, and whose real carriers often hop as small polarons."}}, "run_times": {"this_property": ["r²SCAN+U single point with band energies, 2 runs (10 atoms, 8×8×8 k-mesh, spin-polarised): 15 s (bands at 20 k-points) and 16 s (bands at 1 k-point) on 4 vCPUs (Intel Xeon).", "r²SCAN+U single point with band energies, 5 runs (10 atoms, 8×8×8 k-mesh, spin-polarised): from 8 s (bands at 61 k-points) to 16 s (bands at 320 k-points) on 16 vCPUs, summing to 54 s.", "BoltzTraP2, band interpolation and Boltzmann transport (10 atoms, 5 bands, 204 irreducible k-points): 10 s on 4 vCPUs (Intel Xeon).", "Together these used 17 vCPU-minutes."]}}